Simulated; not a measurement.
{"formula": "ScZrTe3", "space_group": "C2/m", "property": "optical response and colour of a metal", "method": {"name": "r²SCAN+rVV10", "program": "dft", "known_error": "In our tests on 21 metals, its reflectance near 633 nm missed the measured one by 4 percentage points in the median, but by 19 to 28 in copper, TiN and AuAl₂, and in an earlier test by 38 in VN."}, "notes": ["The spectrum is that of independent particles, without local fields or spin–orbit coupling. The free electrons' damping isn't calculated, but taken as 0.1 eV. The transitions between bands are smeared by 0.1 eV, and their lifetimes, which would smooth peaks and dips, are left out.", "A reflectance is a flat surface's at normal incidence, and the colour is that of its mirror reflection in daylight. They and ε are means over polarisations. The film is free-standing and has that mean ε, and the sunlight is AM1.5G. The sphere is far smaller than the wavelength, and a value for a range is a mean over photon energy.", "The lowest plasmon is taken as the first energy at which ε₁ rises through zero with an ε₂ under 2, or under 5 if that zero is sharp. The strongest peak of energy loss can lie far higher. Over 8 eV ε₁ often grazes zero, so the plasmon can be many eV wide, and another zero could have counted. Its energy hasn't been tested against measurement."], "structure": {"cell": {"a": 7.049, "b": 12.272, "c": 7.079, "beta": 110.31}, "sites": [["Sc", "4g", 0, 0.1696, 0], ["Zr", "4h", 0, 0.3337, 0.5], ["Te", "4i", 0.2469, 0, 0.2483], ["Te", "8j", 0.249, 0.1594, 0.7496]], "relaxed_in": "r²SCAN+rVV10", "starting_structure": "a calculated one from the Alexandria database"}, "values": {"unscreened_plasma_energy_of_free_electrons_eV": 3.06, "least_unscreened_plasma_energy_over_polarisations_eV": 2.21, "polarisation_of_plasmon_and_onset": "in the direction in which the crystal conducts best", "lowest_plasmon_eV": 16.9, "interband_onset_eV": null, "reflectance_percent": {"450 nm": 38, "550 nm": 39, "633 nm": 39, "650 nm": 39}, "permittivity_at_633_nm": {"ε1": 9.2, "ε2": 12}, "interband_ε2": {"0.5 eV": 12, "0.75 eV": 6.2, "1 eV": 6.4, "1.25 eV": 5.6, "1.5 eV": 7.1, "2 eV": 12, "3 eV": 8.9, "5 eV": 7.5}, "colour_CIELAB": {"L*": 69, "a*": -2, "b*": 2, "C*": 3}, "sunlight_absorbed_by_an_opaque_piece_percent": 61, "daylight_through_a_10_nm_film_percent": 35, "width_of_hyperbolic_range_eV": 0.0, "absorption_of_a_small_sphere_in_water_um2_per_um3": {"400 to 700 nm": 15, "700 to 1350 nm": 7.7}, "mean_interband_ε2_from_800_to_2500_nm": 6.8}, "ground_state": {"method": "r²SCAN+rVV10", "program": "dft", "energy_above_hull_meV_per_atom": 76, "magnetic_order": "none"}, "notes_on_the_results": {"notes": ["The free electrons' plasma energy is 3.06 eV (3.5 at 49° from a, 3.3 at 28° from c and 2.2 along b). The plasmon is given for light polarised in the direction in which the crystal conducts best. That polarisation's ε₁ first rises through zero at 1.11 eV, but with an ε₂ of 4.4 that is too damped to count as a plasmon. With such a loss a zero counts only if its width is under a fifth of its energy, and this one's width is 0.34 eV. The lowest zero that is sharp, or has little loss, is the plasmon at 16.90 eV.", "Up to 8 eV, the mean ε₂ of the transitions between bands has local peaks of 12 at 2.4 eV, 9.1 at 4.4 eV and 7.6 at 6.4 eV. For light polarised in the direction in which the crystal conducts best, the ε₂ of the transitions between bands is already over 1 at 0.3 eV, the lowest energy that is looked at, so no onset is given. A clear window, in which it stays under 1 just above the plasmon, is looked for only where the plasmon lies under 5 eV.", "At 633 nm, depending on the polarisation, the reflectance runs from 35 to 42%, a contrast of 6 points by the unrounded values.", "Between 0.5 and 5 eV, a small sphere of it in water absorbs with its most prominent peak at 0.99 eV, where its cross-section for each volume is 13 μm² per μm³ and ε is −3.5 + 4.5i for the polarisation that absorbs most. By 5 eV that cross-section has risen further, to 54. The sphere's plasmon needs ε₁ near −3.5 and a small ε₂.", "From 4.69 eV to 5.34 eV, ε₁ is negative for one polarisation and positive for another, and that is the widest of several such stretches. But to count as hyperbolic it has to be larger in size than ε₂ in both, and no such range is 0.05 eV wide. Within that stretch it comes nearest at 5.00 eV, where ε is −1.0 + 7.1i at 34° from a and 1.7 + 6.4i at 54° from c."]}, "run_times": {"this_property": ["r²SCAN+rVV10 single point with independent-particle optics (10 atoms, 6×6×6 k-mesh, 171 bands, k·p interpolation between the k-points): 88 s on 16 vCPUs (Intel Xeon)."]}}